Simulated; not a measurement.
{"formula": "Sr2RuO5", "space_group": "Pnma", "property": "effective masses", "method": {"name": "r²SCAN without spin–orbit coupling or phonons, as the bare bands' conductivity masses, averaged over each edge's carriers at 300 K", "program": "The DFT code and BoltzTraP2 26.3.1", "known_error": "We have no test on magnets or on bands as narrow as its electrons' and holes', whose masses depend strongly on the functional, and whose real carriers often hop as small polarons."}, "notes": ["A carrier's mass is the harmonic mean over directions.", "The distance to the next band is the least at one k-point, among the states within 0.1 eV of the edge.", "The moments are held in their order, which a real crystal may have lost at 300 K. Another order, even of nearly the same energy, can halve or double a heavy mass.", "Values are capped at 50 mₑ. A heavier mass is only rough, and the interpolation's noise can make it far too light.", "The remaining notes are on the crystal's structure and ground state.", "r²SCAN can choose the wrong magnetic order, or give one to a crystal that really has none."], "caution": "Some of these results are doubtful; see the notes after them.", "values": {"electron_mass_mₑ": 13, "electron_masses_by_direction_mₑ": {"along a": 6.6, "along c": 14, "along b": "over 50"}, "electron_density_of_states_mass_mₑ": 12, "effective_density_of_conduction_states_at_300_K_per_cm3": 1.1e+21, "distance_to_the_next_conduction_band_of_its_spin_eV": 0.0, "hole_mass_mₑ": 8.2, "hole_masses_by_direction_mₑ": {"along a": 4.8, "along c": 7.4, "along b": 37}, "hole_density_of_states_mass_mₑ": 6.4, "effective_density_of_valence_states_at_300_K_per_cm3": 4.1e+20, "distance_to_the_next_valence_band_of_its_spin_eV": 0.0}, "structure": {"cell": {"a": 7.058, "b": 5.542, "c": 10.857}, "sites": [["Sr", "4c", 0.0351, 0.25, 0.2062], ["Sr", "4c", 0.3136, 0.25, 0.9167], ["Ru", "4c", 0.3091, 0.25, 0.5638], ["O", "4a", 0, 0, 0], ["O", "4c", 0.2266, 0.25, 0.3971], ["O", "4c", 0.4657, 0.25, 0.6987], ["O", "8d", 0.1504, 0.0056, 0.6144]], "relaxed_in": "r²SCAN", "starting_structure": "a calculated one from the Alexandria database"}, "ground_state": {"method": "r²SCAN", "program": "dft", "energy_above_hull_meV_per_atom": 14, "magnetic_order": "antiferromagnetic"}, "notes_on_the_results": {"notes": ["Electrons: 6.63 mₑ along a, 13.6 along c and 99 along b, with a harmonic mean of 12.8. Their density-of-states mass, with all bands and valleys, is 12.4 mₑ. At the edge's own wavevector, the next band of its spin lies 0.03 eV higher. Among the states within 0.1 eV of the edge, that vertical distance falls to zero.", "The gap of these bands, 0.26 eV, is well under HSE06's, 1.54, but HSE06 can overstate the gaps of such compounds, so either may be the nearer.", "The real crystal may be a metal, without these band edges.", "The magnetic cell is twice as large as the crystal's primitive cell. That folds the bands, so the next band can be the same one, brought from another wavevector.", "The remaining notes are on the crystal's structure and ground state.", "In its magnetic order, a distortion shifts atoms by up to 0.01 Å, which is averaged out in the structure that is given.", "Without a U, the gap in r²SCAN of a compound with moments on an open d shell can be several times too narrow.", "The ground state leaves out spin–orbit coupling, which is strong on Ru, and can change or remove the moments, and with them the order and any gap."]}, "run_times": {"this_property": ["r²SCAN single point with band energies, 8 runs (64 atoms, 54 k-points, spin-polarised): from 75 s (bands at 26 k-points) to 5.2 min (bands at 160 k-points) on 16 vCPUs (AMD EPYC), summing to 29 min.", "BoltzTraP2, band interpolation and Boltzmann transport (64 atoms, 24 bands, 306 irreducible k-points): 6 s on 4 vCPUs (AMD EPYC).", "Together these used 7.7 vCPU-hours."]}}